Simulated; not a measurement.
{"formula": "C17H10ClN3O2", "space_group": "P-1", "property": "relaxed structure and formation energy", "method": {"name": "r²SCAN+rVV10", "program": "dft", "known_error": "On molecular and organic crystals with hydrogen in our tests, none with a Hubbard U, it put 14 formation energies 0.1 eV per atom below their measured enthalpies, and made volumes 5% too small, on average. Its competing phases and elements may have used any of our builds. Put on one zero, their energies agreed within 0.13 meV per atom in nine of ten, but about one magnetic run in fifty ended in another state."}, "notes": ["The hull is built from a list of measured and predicted phases of these elements, in the same method. Most of those were relaxed by a learned potential and then loosely by DFT, which in a few left the potential's cell as it was.", "The formation energy leaves out zero-point energy, which matters with so much hydrogen.", "The cohesive energy is relative to free atoms, and not to free molecules.", "An organic compound can lie far above the hull and still keep, since its bonds change only over high barriers.", "The groups are judged by their atoms' distances, and leave out bonds to metals.", "A label such as C1 counts that element's sites, in the structure's order.", "The formation energy is relative to graphite, H₂ molecules, O₂ molecules, N₂ molecules and Cl₂ molecules.", "Our list of phases has no other structure of this formula, so none was compared.", "In a crystal of molecules, the gap in r²SCAN+rVV10 was typically 35 to 45% narrower than by G₀W₀ in our tests."], "structure": {"cell": {"a": 5.86, "b": 7.333, "c": 15.31, "alpha": 85.77, "beta": 88.26, "gamma": 81.28}, "sites": [["C", "2i", 0.0022, 0.1833, 0.0811], ["C", "2i", -0.0062, 0.9327, 0.3933], ["C", "2i", 0.0175, 0.5633, 0.2281], ["C", "2i", 0.0412, 0.3435, 0.8572], ["C", "2i", 0.0929, 0.5307, 0.624], ["C", "2i", 0.0875, 0.6516, 0.0659], ["C", "2i", 0.1046, 0.919, 0.7471], ["C", "2i", 0.1216, 0.0332, 0.2211], ["C", "2i", 0.1514, 0.4462, 0.706], ["C", "2i", 0.1346, 0.3937, 0.3934], ["C", "2i", 0.1701, 0.9705, 0.6623], ["C", "2i", 0.1714, 0.086, 0.132], ["C", "2i", 0.2302, 0.76, 0.8842], ["C", "2i", 0.2215, 0.8903, 0.3636], ["C", "2i", 0.246, 0.485, 0.2458], ["C", "2i", 0.2876, 0.9354, 0.2784], ["C", "2i", 0.3032, 0.4013, 0.328], ["H", "2i", 0.0536, 0.1098, 0.5403], ["H", "2i", 0.1802, 0.3298, 0.4579], ["H", "2i", 0.2252, 0.5385, 0.5734], ["H", "2i", 0.2539, 0.5786, 0.0483], ["H", "2i", 0.3286, 0.3871, 0.7196], ["H", "2i", 0.3471, 0.9347, 0.6402], ["H", "2i", 0.3435, 0.0481, 0.1046], ["H", "2i", 0.3786, 0.4904, 0.1951], ["H", "2i", 0.4625, 0.8971, 0.254], ["H", "2i", 0.4813, 0.3446, 0.341], ["O", "2i", 0.2699, 0.8196, 0.7988], ["O", "2i", 0.3896, 0.6664, 0.9222], ["N", "2i", 0.0448, 0.2326, 0.9922], ["N", "2i", 0.2426, 0.2256, 0.8722], ["N", "2i", 0.2459, 0.158, 0.9528], ["Cl", "2i", 0.4235, 0.7788, 0.4384]], "relaxed_in": "r²SCAN+rVV10", "before_relaxation": {"source": "a measured one from the Crystallography Open Database", "space_group": "P-1", "cell": {"a": 6.096, "b": 7.6, "c": 15.369, "alpha": 85.08, "beta": 87.56, "gamma": 78.96}, "sites": [["C", "2i", 0.0031, 0.1813, 0.0805], ["C", "2i", 0.0074, 0.9254, 0.3902], ["C", "2i", 0.0265, 0.5558, 0.2281], ["C", "2i", 0.0324, 0.3489, 0.8575], ["C", "2i", 0.0777, 0.5439, 0.626], ["C", "2i", 0.0892, 0.6497, 0.0663], ["C", "2i", 0.0941, 0.9275, 0.7485], ["C", "2i", 0.1244, 0.0305, 0.2193], ["C", "2i", 0.1361, 0.4576, 0.7071], ["C", "2i", 0.1414, 0.3833, 0.3912], ["C", "2i", 0.1545, 0.9811, 0.6641], ["C", "2i", 0.1692, 0.0883, 0.1299], ["C", "2i", 0.2255, 0.7683, 0.8845], ["C", "2i", 0.2275, 0.8864, 0.36], ["C", "2i", 0.2477, 0.4803, 0.2462], ["C", "2i", 0.2882, 0.9351, 0.2753], ["C", "2i", 0.3034, 0.3948, 0.3273], ["H", "2i", 0.0302, 0.112, 0.5528], ["H", "2i", 0.1799, 0.3264, 0.4459], ["H", "2i", 0.1878, 0.5526, 0.5829], ["H", "2i", 0.2313, 0.5835, 0.0557], ["H", "2i", 0.285, 0.4084, 0.7181], ["H", "2i", 0.3027, 0.9541, 0.6445], ["H", "2i", 0.3136, 0.0613, 0.1063], ["H", "2i", 0.3588, 0.4873, 0.2034], ["H", "2i", 0.436, 0.905, 0.2557], ["H", "2i", 0.4518, 0.3447, 0.3388], ["O", "2i", 0.2608, 0.8296, 0.7997], ["O", "2i", 0.382, 0.6795, 0.922], ["N", "2i", 0.0407, 0.235, 0.9909], ["N", "2i", 0.2306, 0.2322, 0.8706], ["N", "2i", 0.2364, 0.1628, 0.9512], ["Cl", "2i", 0.4276, 0.7754, 0.4332]]}}, "values": {"formation_energy_eV_per_atom": -0.049, "energy_above_hull_meV_per_atom": 322, "cohesive_energy_eV_per_atom": 5.38, "band_gap_eV": 2.34, "gap_is_direct": false, "least_direct_gap_eV": 2.4, "density_g_per_cm3": 1.66, "volume_Å3_per_atom": 9.82, "magnetic_order": "none", "covalent_groups_of_non_metals_per_formula_unit": {"C17H10ClN3O2": 1}, "dimensions_of_bonding": 0, "is_polar": false, "nearest_neighbours_Å": {"C–H": 1.08, "C–O": 1.21, "N–N": 1.3, "C–C": 1.36, "C–N": 1.36, "C–Cl": 1.74}, "neighbours": {"C1 and C4": "2 C at 1.36 to 1.46 Å and 1 N at 1.37 to 1.41 Å", "C2, C5, C9, C10, C11, C12, C15, C16 and C17": "1 H at 1.08 Å and 2 C at 1.36 to 1.42 Å (C–C–C 119 to 120°)", "C3 and C8": "3 C at 1.40 to 1.46 Å", "C6": "1 H at 1.08 Å, 1 N at 1.36 Å and 1 C at 1.38 Å (N–C–C 105°)", "C7": "1 O at 1.36 Å and 2 C at 1.38 and 1.40 Å", "C13": "2 O at 1.21 and 1.37 Å and 1 C at 1.46 Å", "C14": "2 C at 1.38 and 1.39 Å (122° apart) and 1 Cl at 1.74 Å", "H1, H2, H3, H4, H5, H6, H7, H8, H9 and H10": "1 C at 1.08 Å", "O1": "2 C at 1.36 and 1.37 Å (123° apart)", "O2": "1 C at 1.21 Å", "N1": "2 C at 1.36 and 1.41 Å and 1 N at 1.36 Å", "N2": "1 N at 1.30 Å and 1 C at 1.37 Å (N–N–C 110°)", "N3": "2 N at 1.30 and 1.36 Å (107° apart)", "Cl": "1 C at 1.74 Å"}, "lowest_mixture_of_other_formulas": [{"formula": "C", "share_of_atoms": 0.485}, {"formula": "NH4CH2O2N", "space_group": "Ibam", "share_of_atoms": 0.333, "formation_energy_eV_per_atom": -0.731, "structure_is_from": "the Materials Project"}, {"formula": "NH4Cl", "space_group": "P-43m", "share_of_atoms": 0.182, "formation_energy_eV_per_atom": -0.706, "structure_is_from": "the Materials Project"}], "energy_above_that_mixture_meV_per_atom": 322}, "measured": ["Measured at an unlisted temperature: a = 6.096 Å, b = 7.600 Å, c = 15.369 Å, α = 85.08°, β = 87.56° and γ = 78.96° (He et al., New Journal of Chemistry, 2020; COD 7059735). The relaxed volume is 6.8% smaller. In the measured cell, the relaxed fractional coordinates put every atom but H within 0.13 Å of its measured place, and every H within 0.29 Å. A measured place of H is often rough, above all where it was found with X-rays, which hardly see H and put it too near the atom that it is bonded to."], "notes_on_the_results": {"notes": ["DFT reaches this structure both by itself and after a learned potential has taken the relaxation's first steps. No distortion of lower symmetry was looked for, except any that an order of spins or orbitals brings, so the crystal may be unstable against one.", "Its volume ends 7% smaller than in the measured structure from which it began. The calculation leaves out thermal and zero-point expansion.", "The strongest bonds, judged by their lengths, form separate C₁₇H₁₀O₂N₃Cl groups, and the shortest contact between those is H–H at 2.14 Å. Between atoms other than H it is C–N at 3.16 Å.", "No moments survive from a start with parallel spins.", "The band gap is indirect, from the zone-boundary point k = (0, 0.5, 0.5) to the zone-boundary point k = (0.5, 0, 0.5). The least direct gap lies at the zone-boundary point k = (0.5, 0, 0.5). Here k is in the reciprocal axes of the conventional cell."]}, "run_times": {"relaxation_and_ground_state": ["The learned potential PET-MAD, first guess at the structure, which DFT may not use (66 atoms): 60 s on 4 vCPUs (AMD EPYC).", "r²SCAN+rVV10 single point, 2 runs (66 atoms, 18 k-points, spin-polarised): 22 to 51 s each on 16 vCPUs (Intel Xeon).", "r²SCAN+rVV10 relaxation, 5 runs (66 atoms): from 22 s (18 k-points, 2 steps) to 84 s (18 k-points, 15 steps) on 16 vCPUs, summing to 4.2 min.", "r²SCAN+rVV10 single point with band energies, 2 runs (66 atoms, 18 k-points): 29 s (bands at 45 k-points) and 42 s (bands at 71 k-points) on 16 vCPUs (Intel Xeon).", "Together these used 1.8 vCPU-hours."]}}